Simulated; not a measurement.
{"formula": "Cs3Pu2Br9", "space_group": "P-3m1", "property": "effective masses", "method": {"name": "r²SCAN+rVV10 without spin–orbit coupling or phonons, as the bare bands' conductivity masses, averaged over each edge's carriers at 300 K", "program": "The DFT code and BoltzTraP2 26.3.1"}, "notes": ["A carrier's mass is the harmonic mean over directions.", "The distance to the next band is the least at one k-point, among the states within 0.1 eV of the edge.", "The masses are averaged over magnetic domains.", "The moments are held in their order, which a real crystal may have lost at 300 K. Another order, even of nearly the same energy, can halve or double a heavy mass.", "Values are capped at 50 mₑ. A heavier mass is only rough, and the interpolation's noise can make it far too light.", "In reality an actinide's 5f bands are much changed by spin–orbit coupling and by correlation, which are left out, so the figures for any edge that is made of them are only a rough guide.", "The remaining notes are on the crystal's structure and ground state.", "A partly filled 5f shell has several states in r²SCAN, and a calculation can end in one that is up to 0.1 eV per atom above the lowest, with another gap and another ranking of the magnetic orders.", "r²SCAN puts the filled 5f levels of plutonium too high and the empty ones too low, so the real gap may be much wider than r²SCAN's, as it was by 1.5 to 2 eV in our tests of three dioxides.", "With spin–orbit coupling a gap in r²SCAN+rVV10 is usually too narrow, so it needn't be nearer the real one than the gap without.", "r²SCAN+rVV10 can choose the wrong magnetic order, or give one to a crystal that really has none."], "caution": "Some of these results are doubtful; see the notes after them.", "values": {"electron_mass_mₑ": "over 50", "electron_masses_by_direction_mₑ": {"in the ab plane": "over 50", "along c": "over 50"}, "electron_density_of_states_mass_mₑ": 19, "effective_density_of_conduction_states_at_300_K_per_cm3": 2.1e+21, "distance_to_the_next_conduction_band_of_its_spin_eV": 0.0, "hole_mass_mₑ": "over 50", "hole_masses_by_direction_mₑ": {"in the ab plane": "over 50", "along c": "over 50"}, "hole_density_of_states_mass_mₑ": 25, "effective_density_of_valence_states_at_300_K_per_cm3": 3.2e+21, "distance_to_the_next_valence_band_of_its_spin_eV": 0.0}, "structure": {"cell": {"a": 7.891, "c": 9.869}, "sites": [["Cs", "1a", 0, 0, 0], ["Cs", "2d", "1/3", "2/3", 0.3518], ["Pu", "2d", "1/3", "2/3", 0.8123], ["Br", "3e", 0.5, 0, 0], ["Br", "6i", 0.1616, 0.8384, 0.6645]], "relaxed_in": "r²SCAN+rVV10", "starting_structure": "a calculated one, made by putting other elements into a structure from the Materials Project or the Crystallography Open Database and relaxing it with the learned potential PET-OMat"}, "ground_state": {"method": "r²SCAN+rVV10", "program": "dft", "energy_above_hull_meV_per_atom": 24, "magnetic_order": "antiferromagnetic"}, "notes_on_the_results": {"notes": ["Electrons: 80 mₑ in the ab plane and 450 along c, with a harmonic mean of 110. Their density-of-states mass, with all bands and valleys, is 19.3 mₑ. At the edge's own wavevector, the next band of its spin lies 0.04 eV higher. Among the states within 0.1 eV of the edge, that vertical distance falls to zero.", "Holes: 5600 mₑ in the ab plane and 5000 along c, with a harmonic mean of 5400. Their density-of-states mass, with all bands and valleys, is 25.1 mₑ. At the edge's own wavevector, the next band of its spin lies 0.01 eV lower. Among the states within 0.1 eV of the edge, that vertical distance falls to zero.", "HSE06 puts a band edge in another valley, so the masses may differ from these.", "The gap of these bands, 1.07 eV, is well under HSE06's, 3.31, so their edges may be other states than the real ones, or have other shapes.", "The magnetic cell is twice as large as the crystal's primitive cell. That folds the bands, so the next band can be the same one, brought from another wavevector.", "A check of the slopes at some points suggests that the interpolation makes the electrons about 12% too heavy.", "The remaining notes are on the crystal's structure and ground state.", "Another structure of this formula, one from Alexandria in space group R-3c, lies 16 meV per atom below the crystal.", "The ground state's moments on plutonium are the spins alone, without the orbital moments that spin–orbit coupling brings. The real moments on plutonium, and their order, may be quite different, or they may vanish.", "In its magnetic order, a distortion strains the crystal by up to 0.3% and shifts atoms by up to 0.05 Å, which is averaged out in the structure that is given."], "on_the_method": {"known_error": "We have no test on magnets or on bands as narrow as its electrons' and holes', whose masses depend strongly on the functional, and whose real carriers often hop as small polarons."}}, "run_times": {"this_property": ["r²SCAN+rVV10 single point with band energies, 7 runs (28 atoms, 45 k-points, spin-polarised): from 93 s (bands at 20 k-points) to 14 min (bands at 160 k-points) on 16 vCPUs, summing to 46 min.", "BoltzTraP2, band interpolation and Boltzmann transport (28 atoms, 22 bands, 20 irreducible k-points): 4 s on 4 vCPUs (AMD EPYC).", "Together these used 12 vCPU-hours."]}}